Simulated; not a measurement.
{"formula": "SrAgTeF", "space_group": "P4/nmm", "property": "vacancy", "of": {"defect": "Ag vacancy", "charge": 0}, "method": {"name": "r²SCAN supercell, relaxed in a fixed cell", "program": "dft", "known_error": "In 25 pure metals the vacancy's energy was 0.3 eV from the measured one on average and up to 1.1 eV off, and five vacancies other than O's in compounds with a gap were 0.2 to 1.1 eV too low; no alloy or metallic compound was checked, and of magnetic compounds only two oxides, whose O vacancies were 0.3 and 0.9 eV too high."}, "notes": ["It is in a supercell of 64 atoms that repeats every 12.3 Å.", "In the compound the chemical potential of Ag is at most its element's, and wherever it is lower, the vacancy costs less by as much.", "This functional tends to spread holes that may really be localised, with a distortion and a deep level, and no starting structure was made to localise a single one.", "Only the neutral defect was calculated, though in a crystal with a gap a charged one may cost less.", "The values leave out spin–orbit coupling.", "The remaining notes are on the crystal's structure and ground state.", "r²SCAN puts Cu's and Ag's filled d levels too high, so such a compound's gap is typically 0.6 to 1.1 eV too narrow, and can close.", "With spin–orbit coupling a gap in r²SCAN is usually too narrow, so it needn't be nearer the real one than the gap without."], "values": {"formation_energy_with_its_atom_put_in_its_element_eV": 0.63, "the_same_with_no_atom_moved_eV": 0.72, "element_as": "fcc Ag (space group Fm-3m)", "change_of_net_moment_muB": null}, "structure": {"origin_choice": 2, "cell": {"a": 4.333, "c": 9.697}, "sites": [["Ag", "2a", 0.75, 0.25, 0], ["Sr", "2c", 0.25, 0.25, 0.3657], ["Te", "2c", 0.25, 0.25, 0.8013], ["F", "2b", 0.75, 0.25, 0.5]], "relaxed_in": "r²SCAN", "starting_structure": "a calculated one from the Materials Project"}, "ground_state": {"method": "r²SCAN", "program": "dft", "energy_above_hull_meV_per_atom": 0, "magnetic_order": "none"}, "notes_on_the_results": {"notes": ["Relaxing moves the nearest atoms: 4 Te by 0.04 Å inwards; 4 Ag by 0.06 Å inwards.", "It has no moment in this cell, where both spins share an odd number of electrons equally, though a lone vacancy would have at least one unpaired. The crystal's gap in r²SCAN is 1.86 eV, and the vacancy leaves 1.0 holes in the valence band or near it.", "A learned potential (PET-OMat) gave DFT its first guess, and found no other low minimum by pushing the atoms around this vacancy."]}, "run_times": {"this_property": ["The learned potential PET-OMat, relaxations of a supercell with a vacancy (63 atoms, 1 defect position): 38 s on 16 vCPUs (AMD EPYC).", "r²SCAN relaxation in a fixed cell, 2 runs (9 k-points): 31 s (63 atoms, 5 steps) and 36 s (64 atoms, 4 steps) on 16 vCPUs (AMD EPYC).", "r²SCAN single point, 3 runs (63 atoms): from 27 s (16 k-points) to 66 s (9 k-points, spin-polarised) on 16 vCPUs, summing to 2.3 min.", "r²SCAN single point, 3 runs: from 7 s (8 atoms, 72 k-points) to 56 s (63 atoms, 9 k-points) on 4 vCPUs (AMD EPYC), summing to 72 s.", "Together these used 69 vCPU-minutes.", "Its runs, timed or not, include those on the perfect crystal, but not any shared ones behind its element's energy."]}}